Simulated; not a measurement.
{"formula": "CsMgMoCl6", "space_group": "P312", "property": "magnetic ground state among collinear orders", "method": {"name": "r²SCAN+U+rVV10 (U = 2.7 eV on Mo)", "program": "dft", "known_error": "On oxides and halides with a U in our tests, it told rightly whether a magnet has a net moment or is an antiferromagnet in 158 of 184, missed measured ordered moments by 0.3 μB on average, and gave an order to 10 of 11 that really have none. Its competing phases and elements may have used any of our builds. Put on one zero, their energies agreed within 0.13 meV per atom in nine of ten, but about one magnetic run in fifty ended in another state."}, "notes": ["The moments are spins alone, and a site's is that within a sphere whose radius is about 0.4 of its atom's shortest bond. That holds only a third to three quarters of a 4d or 5d ion's spin."], "caution": "Some of these results are doubtful; see the notes after them.", "values": {"magnetic_order": "ferromagnetic", "kind_of_order_is_decided_in_this_method": false, "net_moment_μB_per_formula_unit": 3.0, "magnetisation_T": 0.13, "site_moments_μB": {"Mo": 2.16}, "list_of_orders": [{"order": "spins opposed in 2/3 of the Mo–Mo pairs at 6.40 Å and none at 7.84 Å", "energy_meV_per_magnetic_atom": -0.3}, {"order": "spins opposed in 2/3 of the Mo–Mo pairs at 6.40 Å and all at 7.84 Å", "energy_meV_per_magnetic_atom": -0.3}, {"order": "spins opposed in none of the Mo–Mo pairs at 6.40 Å and all at 7.84 Å", "energy_meV_per_magnetic_atom": 0.0}, {"order": "parallel spins", "energy_meV_per_magnetic_atom": 0}]}, "structure": {"cell": {"a": 6.4, "c": 7.844}, "sites": [["Cs", "1a", 0, 0, 0], ["Mg", "1d", "1/3", "2/3", 0.5], ["Mo", "1f", "2/3", "1/3", 0.5], ["Cl", "6l", 0.364, 0.0028, 0.68]], "relaxed_in": "r²SCAN+U+rVV10 (U = 2.7 eV on Mo)", "starting_structure": "a calculated one from the Alexandria database"}, "ground_state": {"method": "r²SCAN+U+rVV10", "program": "dft", "energy_above_hull_meV_per_atom": 29}, "notes_on_the_results": {"notes": ["By their coarse meshes of k-points, the list's energies can be several meV off.", "The lowest orders that were compared lie within 1 meV per magnetic atom of each other, so in this method the crystal would order only below about 10 K, if at all, unless other pairs of spins couple more strongly.", "The magnetic order is undecided, since the lowest states are too close to rank with confidence. One of them has opposed spins and no net moment, and the values are for another.", "No state is clearly lower than this one, of those found from five collinear starts. The list's distances and energies, per Mo, are from rougher runs with fewer k-points, on the structure relaxed from parallel spins. With the full k-points, and relaxed only where that promised a gain, the best other state lies 0.3 meV per Mo lower. That is so slight that parallel spins are shown by convention. The gap depends on the order: in r²SCAN+U+rVV10 and on the same k-points, another state, with opposed spins and no net moment, has a gap that is 0.10 eV wider. The list leaves out the state without moments, which lies at +2992.", "The gap in r²SCAN+U+rVV10 may be too narrow, but a U on Mo or W can also open a gap in a crystal that is really a metal."]}}